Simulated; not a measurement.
{"formula": "Ga2O3", "space_group": "R-3c", "property": "a dopant's or impurity's charge states, levels and formation energy", "of": {"defect": "Se on O's site"}, "series": ["Guests on O's site in Ga2O3 (R-3c)", "Se on O's site in different crystals"], "results": {"r²SCAN": {"method": {"name": "r²SCAN supercell at one k-point, searched from several starting structures in PBEsol, corrected for its size, and set against HSE06's band edges, with the energies of the states that are stable or nearly so from a larger supercell of 190 atoms", "program": "VASP 6.6.1 for the supercells and the alignment of the band edges, and our DFT code for the host's permittivities, gap in HSE06 and competing phases, with our own scripts for the search, the relaxations and the size correction", "known_error": "As it's run here, against 16 measured levels of s and p elements on a site (12 in Si or Ge), this method was 0.09 eV off on average, or 7% of the gap (34% at worst), where guessing mid-gap is 31% off. That passed our mark. It gave no value for 2 more. The tests of the method as it's run here weren't blind: the calculation, and our rules for which values count, were refined after results on those cases had been seen, though nothing was fitted to them. Formation energies were checked only for 8 interstitial 3d metals in Si, and were 0.43 eV (16%) from measured ones on average, and mostly too low.", "formation_energies": "They are VASP's, all lowered by 0.20 eV, which is our DFT code's difference from it on single points at a charge of 0, each with its own elements. That is because VASP's PAW files here are lighter. At a charge of +6 the shifted energy still lies about 0.21 eV above our DFT code's."}, "values": {"host_band_gap_in_HSE06_eV": 4.64, "stable_charges": [6, 5, 4, 0], "further_charges_may_be_stable": true, "transition_levels": [{"charges": "+6/+5", "above_valence_band_eV": 0.74, "below_conduction_band_eV": 3.9}, {"charges": "+5/+4", "above_valence_band_eV": 1.39, "below_conduction_band_eV": 3.25}, {"charges": "+4/0", "above_valence_band_eV": 2.08, "below_conduction_band_eV": 2.56}], "formation_energy_with_fermi_level_at_valence_band_top_eV": {"+6": -6.36, "+5": -5.62, "+4": -4.23, "+2": 0.03, "+1": 2.21, "0": 4.08}, "formation_energy_with_fermi_level_in_mid_gap_eV": 4.08, "growth_for_these_energies": {"favours_the_defect": "most", "chemical_potentials_from_elements_at_0_K_eV": {"Se": 0.0, "O": -2.28}, "in_equilibrium_with": ["solid Ga₂Se₃ from the Materials Project"]}, "unpaired_electrons": {"+6": 0, "+5": 1, "+4": 0, "0": 0}, "capture_of_a_carrier": {"charge_before": 1, "captures": "electron", "zero_phonon_line_eV": 2.78, "relaxation_energy_eV": 0.99, "mean_phonon_energy_meV": 57, "huang_rhys_factor": 17.3, "classical_barrier_to_nonradiative_capture_eV": 0.8, "emission_peak_if_radiative_eV": 1.79, "emission_width_at_300_K_eV": 0.63}}, "bader_charges": {"method": "Bader's partition of r²SCAN's density in our DFT code, on VASP's structures and spins, in units of e. They are usually much smaller than formal charges.", "by_the_cell's_charge": {"+6": {"guest": 1.92, "atom_that_it_replaces": -1.34, "nearest_neighbours": [{"element": "O", "count": 3, "mean_charge": -1.13, "in_the_perfect_crystal": -1.34}]}, "+5": {"guest": 1.5, "atom_that_it_replaces": -1.34, "nearest_neighbours": [{"element": "O", "count": 2, "mean_charge": -1.12, "in_the_perfect_crystal": -1.34}]}, "+4": {"guest": 1.01, "atom_that_it_replaces": -1.34, "nearest_neighbours": [{"element": "O", "count": 2, "mean_charge": -1.15, "in_the_perfect_crystal": -1.34}]}, "0": {"guest": -0.81, "atom_that_it_replaces": -1.34, "nearest_neighbours": [{"element": "Ga", "count": 4, "mean_charge": 1.88, "in_the_perfect_crystal": 2.01}]}}}, "second_code": {"method": "Our DFT code repeated the stable states in r²SCAN as single points on VASP's structures and spins, with its own PAW files and its own energies of the elements. It then searched each for a lower electronic state, with the spin free and the atoms held. The structures, the band edges, any change in a larger supercell and any hydrogen-like estimate are taken from the first calculation, so those aren't checked.", "levels_above_valence_band": {"(+6/+5)": {"VASP_eV": 0.74, "dft_eV": 0.79, "difference_as_percent_of_the_gap": 1.0}, "(+5/+4)": {"VASP_eV": 1.39, "dft_eV": 1.43, "difference_as_percent_of_the_gap": 0.9}, "(+4/0)": {"VASP_eV": 2.08, "dft_eV": 2.11, "difference_as_percent_of_the_gap": 0.7}}, "formation_energy_from_the_elements_in_mid_gap": {"VASP_eV": 6.56, "dft_eV": 6.35, "difference_as_percent": -3.1}, "search_by_charge": {"+6": "It found no state more than 0.05 eV lower.", "+5": "It found no state more than 0.05 eV lower.", "+4": "It found no state more than 0.05 eV lower.", "0": "It found no state more than 0.05 eV lower."}}, "g0w0": {"method": "Our DFT code ran G₀W₀ from r²SCAN, without spin–orbit coupling, on the host's own cell, with a k-mesh of 3×3×3, and on the defect's closed shells, with the supercell's 80 sites and one k-point. A closed shell's quasiparticle gives the level with the atoms held, and our own code corrects that for the cell's size, taking its charge as a point. VASP's energy of the relaxation that follows is added where an electron leaves, and subtracted where one arrives. A level that takes several electrons at once is the mean of its steps. These levels weren't converged in the cell's size or checked against measurements, and a d or f level can depend strongly on the functional from which G₀W₀ starts.", "host's_gap_eV": 5.32, "levels": {"(+6/+5)": {"r²SCAN's_level_as_percent_of_HSE06's_gap": 16, "G₀W₀'s_level_above_its_valence_band_eV": 0.87, "as_percent_of_its_gap": 16, "steps": [{"from_charge": 6, "to_charge": 5, "G₀W₀'s_level_with_the_atoms_held_eV": 2.45, "change_in_a_larger_supercell_eV": -0.14}]}, "(+5/+4)": {"r²SCAN's_level_as_percent_of_HSE06's_gap": 30, "G₀W₀'s_level_above_its_valence_band_eV": 1.41, "as_percent_of_its_gap": 27, "steps": [{"from_charge": 4, "to_charge": 5, "G₀W₀'s_level_with_the_atoms_held_eV": 0.49, "change_in_a_larger_supercell_eV": -0.16}]}, "(+4/0)": {"r²SCAN's_level_as_percent_of_HSE06's_gap": 45, "G₀W₀'s_level_above_its_valence_band_eV": 2.21, "as_percent_of_its_gap": 42, "steps": [{"from_charge": 4, "to_charge": 3, "G₀W₀'s_level_with_the_atoms_held_eV": 4.75, "change_in_a_larger_supercell_eV": 0.08}, {"from_charge": 2, "to_charge": 3, "G₀W₀'s_level_with_the_atoms_held_eV": 0.21, "r²SCAN's_relaxation_energy_eV": 0.84, "change_in_a_larger_supercell_eV": -0.06}, {"from_charge": 2, "to_charge": 1, "G₀W₀'s_level_with_the_atoms_held_eV": 4.62, "r²SCAN's_relaxation_energy_eV": 2.07, "change_in_a_larger_supercell_eV": -0.06}, {"from_charge": 0, "to_charge": 1, "G₀W₀'s_level_with_the_atoms_held_eV": 1.15, "r²SCAN's_relaxation_energy_eV": 0.77, "change_in_a_larger_supercell_eV": -0.05}]}}}}, "HSE06": {"method": {"name": "HSE06 supercell at one k-point, with the atoms relaxed from where r²SCAN left them after a search in PBEsol, and also from where the other hybrid did, and corrected for its size, with r²SCAN's changes of energy in a larger supercell of 190 atoms", "program": "Our DFT code, after the semilocal runs in VASP 6.6.1, with our own scripts for the search, the relaxations and the size correction", "known_error": "As it's run here, against 18 measured levels of s and p elements on a site (13 in Si or Ge), this method was 0.08 eV off on average, or 9% of the gap (36% at worst), and mostly too high, where guessing mid-gap is 32% off. That passed our mark. The tests of the method as it's run here weren't blind: the calculation, and our rules for which values count, were refined after results on those cases had been seen, though nothing was fitted to them."}, "values": {"host_band_gap_eV": 4.64, "stable_charges": [6, 5, 4, 0], "further_charges_may_be_stable": true, "transition_levels": [{"charges": "+6/+5", "above_valence_band_eV": 0.99, "below_conduction_band_eV": 3.65}, {"charges": "+5/+4", "above_valence_band_eV": 1.36, "below_conduction_band_eV": 3.28}, {"charges": "+4/0", "above_valence_band_eV": 2.12, "below_conduction_band_eV": 2.51}]}}, "DD-RSH-CAM": {"method": {"name": "DD-RSH-CAM supercell at one k-point, with the atoms relaxed from where r²SCAN left them after a search in PBEsol, and also from where the other hybrid did, and corrected for its size, with r²SCAN's changes of energy in a larger supercell of 190 atoms", "program": "Our DFT code, after the semilocal runs in VASP 6.6.1, with our own scripts for the search, the relaxations and the size correction", "known_error": "As it's run here, against 16 measured levels of s and p elements on a site (13 in Si or Ge), this method was 0.10 eV off on average, or 10% of the gap (42% at worst), and mostly too high, where guessing mid-gap is 31% off. That passed our mark. It gave no value for 2 more. The tests of the method as it's run here weren't blind: the calculation, and our rules for which values count, were refined after results on those cases had been seen, though nothing was fitted to them."}, "values": {"host_band_gap_eV": 5.89, "stable_charges": [6, 5, 4, 0], "further_charges_may_be_stable": true, "transition_levels": [{"charges": "+6/+5", "above_valence_band_eV": 1.9, "below_conduction_band_eV": 4.0}, {"charges": "+5/+4", "above_valence_band_eV": 2.19, "below_conduction_band_eV": 3.7}, {"charges": "+4/0", "above_valence_band_eV": 3.03, "below_conduction_band_eV": 2.86}]}}}, "formation_energy_from_the_elements_in_mid_gap": {"about": "The guest comes from its element at 0 K, and any atom that it replaces returns to its own, so no compound limits their chemical potentials. The Fermi level is in the middle of HSE06's gap, and each method has its own lowest charge there. The elements have r²SCAN's structures and magnetic orders in each method, but for weak moments and moves worth under 0.05 eV, and any change that r²SCAN found in a larger supercell is added in each. Unless it's noted otherwise, the r²SCAN and rev-vdW-DF2 values are VASP's, shifted by our DFT code's difference from it on single points in r²SCAN. The HSE06 value comes from the same code and supercells as its levels, with no dispersion forces. The rev-vdW-DF2 value comes from single points in VASP on r²SCAN's structures and spins, at each charge within 0.5 eV of the lowest in r²SCAN. HSE06's and rev-vdW-DF2's formation energies haven't been checked against measurements. The shift of VASP's values is 0.20 eV downwards.", "r²SCAN": {"program": "VASP, shifted towards our DFT code", "charge": 0, "energy_eV": 6.35}, "HSE06": {"program": "our DFT code", "charge": 0, "energy_eV": 6.09, "by_charge_with_fermi_level_at_valence_band_top_eV": {"+6": -4.75, "+5": -3.76, "+4": -2.4, "0": 6.09}}, "rev-vdW-DF2": {"program": "VASP, shifted towards our DFT code", "charge": 0, "energy_eV": 6.42}, "agreement": {"on_the_sign": "they agree", "spread_eV": 0.33, "spread_as_percent_of_the_mean_size": 5}}, "explaining_quantities": {"about": "These are for the first supercell, and the charges that came out stable, except those whose energy is only an estimate. Each functional relaxes from the last one's structure, and stops once it's predicted to gain under 8 meV more (16 in r²SCAN, after its first step), so distances may be a few hundredths of an Å off its own minimum, or still the last one's. One k-point can split bonds that should be equal, by as much as 6% for a soft centre in a narrow gap, and so a splitting of that size doesn't show a real distortion. A guest's move off its site may be false too. Orbitals are Kohn–Sham ones at the supercell's one k-point, which misses the band edges, and count from that functional's own valence-band top with no correction for the cell's charge, so they aren't transition levels. The nearest atoms needn't all be bonded.", "host_band_edges_on_r²SCAN's_structure_with_the_mean_potentials_aligned": {"r²SCAN": {"valence_band_top_eV": 0.0, "conduction_band_bottom_eV": 3.54}, "HSE06": {"valence_band_top_eV": -0.8, "conduction_band_bottom_eV": 3.83}}, "host_static_permittivity_in_r²SCAN_principal_values": [12.3, 12.3, 18.1], "r²SCAN": {"moments_and_shares": "within VASP's atomic spheres", "nearest_atoms_of_the_replaced_atom_Å": {"Ga": [1.93, 1.93, 2.07, 2.07]}, "by_charge": {"+6": {"nearest_atoms_Å": {"O": [1.72, 2.08, 2.23]}, "guest_off_its_site_Å": 1.25, "the_cell's_moment_μB": 0, "highest_filled_orbital": {"eV": -0.07, "percent_on_the_guest": 0}, "lowest_empty_orbital": {"eV": 2.26, "percent_on_the_guest": 42}}, "+5": {"nearest_atoms_Å": {"O": [1.72, 2.62, 2.63]}, "guest_off_its_site_Å": 1.34, "largest_move_of_a_host_atom_Å": 1.57, "the_cell's_moment_μB": 1, "moment_on_the_guest_μB": 0.41, "highest_filled_orbital": {"eV": 0.94, "percent_on_the_guest": 40}, "lowest_empty_orbital": {"eV": 2.16, "percent_on_the_guest": 50}}, "+4": {"nearest_atoms_Å": {"O": [1.78, 2.65], "Ga": [2.53]}, "guest_off_its_site_Å": 1.32, "largest_move_of_a_host_atom_Å": 1.41, "the_cell's_moment_μB": 0, "highest_filled_orbital": {"eV": 1.48, "percent_on_the_guest": 41}, "lowest_empty_orbital": {"eV": 4.0, "percent_on_the_guest": 17}}, "0": {"nearest_atoms_Å": {"Ga": [2.22, 2.22, 2.32, 2.33]}, "guest_off_its_site_Å": 0.14, "largest_move_of_a_host_atom_Å": 0.36, "the_cell's_moment_μB": 0, "highest_filled_orbital": {"eV": 1.06, "percent_on_the_guest": 41}, "lowest_empty_orbital": {"eV": 4.84, "percent_on_the_guest": 1}}}}, "HSE06": {"moments_and_shares": "Hirshfeld's and Voronoi's, in our DFT code", "nearest_atoms_of_the_replaced_atom_Å": {"Ga": [1.93, 1.93, 2.07, 2.07]}, "by_charge": {"+6": {"nearest_atoms_Å": {"O": [1.7, 1.78, 2.81]}, "guest_off_its_site_Å": 1.23, "largest_move_of_a_host_atom_Å": 1.64, "the_cell's_moment_μB": 0, "highest_filled_orbital": {"eV": -0.08, "percent_on_the_guest": 0}, "lowest_empty_orbital": {"eV": 4.73, "percent_on_the_guest": 36}}, "+5": {"nearest_atoms_Å": {"O": [2.65, 2.66]}, "guest_off_its_site_Å": 1.36, "largest_move_of_a_host_atom_Å": 1.57, "the_cell's_moment_μB": 1, "moment_on_the_guest_μB": 0.53, "highest_filled_orbital": {"eV": 1.14, "percent_on_the_guest": 43}, "lowest_empty_orbital": {"eV": 3.3, "percent_on_the_guest": 50}}, "+4": {"nearest_atoms_Å": {"Ga": [2.51, 2.85]}, "guest_off_its_site_Å": 1.32, "largest_move_of_a_host_atom_Å": 1.36, "the_cell's_moment_μB": 0, "highest_filled_orbital": {"eV": 1.39, "percent_on_the_guest": 42}, "lowest_empty_orbital": {"eV": 5.01, "percent_on_the_guest": 22}}, "0": {"nearest_atoms_Å": {"Ga": [2.23, 2.23, 2.31, 2.32]}, "guest_off_its_site_Å": 0.12, "largest_move_of_a_host_atom_Å": 0.36, "the_cell's_moment_μB": 0, "highest_filled_orbital": {"eV": 1.27, "percent_on_the_guest": 45}, "lowest_empty_orbital": {"eV": 5.95, "percent_on_the_guest": 1}}}}, "DD-RSH-CAM": {"moments_and_shares": "Hirshfeld's and Voronoi's, in our DFT code", "nearest_atoms_of_the_replaced_atom_Å": {"Ga": [1.93, 1.93, 2.07, 2.07]}, "by_charge": {"+6": {"nearest_atoms_Å": {"O": [1.74, 2.86]}, "guest_off_its_site_Å": 1.26, "largest_move_of_a_host_atom_Å": 1.66, "the_cell's_moment_μB": 0, "highest_filled_orbital": {"eV": -0.09, "percent_on_the_guest": 0}, "lowest_empty_orbital": {"eV": 6.32, "percent_on_the_guest": 30}}, "+5": {"nearest_atoms_Å": {"O": [2.7, 2.71]}, "guest_off_its_site_Å": 1.39, "largest_move_of_a_host_atom_Å": 1.59, "the_cell's_moment_μB": 1, "moment_on_the_guest_μB": 0.55, "highest_filled_orbital": {"eV": 1.24, "percent_on_the_guest": 46}, "lowest_empty_orbital": {"eV": 4.64, "percent_on_the_guest": 52}}, "+4": {"nearest_atoms_Å": {"Ga": [2.51, 2.81]}, "guest_off_its_site_Å": 1.38, "largest_move_of_a_host_atom_Å": 1.38, "the_cell's_moment_μB": 0, "highest_filled_orbital": {"eV": 1.62, "percent_on_the_guest": 44}, "lowest_empty_orbital": {"eV": 6.41, "percent_on_the_guest": 21}}, "0": {"nearest_atoms_Å": {"Ga": [2.23, 2.23, 2.32, 2.33]}, "guest_off_its_site_Å": 0.12, "largest_move_of_a_host_atom_Å": 0.37, "the_cell's_moment_μB": 0, "highest_filled_orbital": {"eV": 1.54, "percent_on_the_guest": 48}, "lowest_empty_orbital": {"eV": 7.28, "percent_on_the_guest": 1}}}}}, "structure": {"host": {"relaxed_in": "r²SCAN", "relaxed_by": "our DFT code", "cell": {"a": 4.986, "c": 13.444}, "sites": [["Ga", "12c", 0, 0, 0.1446], ["O", "18e", 0.3036, 0, 0.25]], "starting_structure": "a measured one from the Crystallography Open Database"}, "defect_in_r²SCAN": {"supercell_vectors_Å": [[-4.986, -8.635, 0.0], [-9.971, 0.0, 0.0], [-4.986, -2.878, -8.962]], "the_16_nearest_atoms_from_the_guest_by_charge_Å": {"+6": [["O", -1.06, 1.3, -0.37], ["O", -1.12, -1.24, -0.39], ["O", 0.46, 1.26, 1.59], ["O", 0.53, -1.37, 1.68], ["Ga", -0.38, -0.03, 2.76], ["O", -2.07, -0.12, 1.92], ["Ga", 2.32, -1.64, 0.62], ["Ga", -0.3, 2.93, 0.51], ["O", 0.46, -1.52, -2.58], ["O", 0.69, 1.47, -2.64], ["Ga", 2.27, 1.61, -1.38], ["Ga", -0.28, -2.87, -1.26], ["Ga", -2.86, -1.41, 0.55], ["Ga", -0.33, 0.02, -3.26], ["O", 1.4, 2.96, -0.38], ["O", 1.41, -2.97, -0.35]], "+5": [["O", -1.06, -1.31, -0.3], ["O", -0.99, 1.38, -0.24], ["O", 0.59, 1.55, 2.03], ["O", 0.8, -1.46, 2.03], ["Ga", -0.19, -0.01, 2.78], ["O", -1.93, -0.12, 2.06], ["O", 0.59, -1.55, -2.46], ["O", 0.81, 1.46, -2.47], ["Ga", 2.41, -1.61, 0.79], ["Ga", -0.16, 2.93, 0.7], ["Ga", -0.16, -2.89, -1.14], ["Ga", 2.38, 1.6, -1.22], ["Ga", -0.19, 0.02, -3.12], ["O", -1.95, 0.15, -2.5], ["Ga", -2.75, -1.42, 0.7], ["Ga", -2.74, 1.42, -1.13]], "+4": [["O", -1.09, -1.33, -0.43], ["O", -0.97, 1.43, -0.41], ["Ga", -0.23, 0.0, 2.52], ["O", 0.81, -1.52, 2.01], ["O", 0.56, 1.64, 2.02], ["O", -2.03, -0.13, 2.0], ["Ga", 2.37, -1.61, 0.68], ["Ga", -0.21, 2.93, 0.6], ["Ga", 2.29, 1.55, -1.28], ["O", 0.78, 1.47, -2.59], ["O", 0.54, -1.58, -2.59], ["Ga", -0.23, 0.01, -3.12], ["Ga", -0.21, -2.88, -1.22], ["Ga", -2.76, -1.42, 0.59], ["O", -2.0, 0.14, -2.58], ["Ga", -2.74, 1.41, -1.2]], "0": [["Ga", 1.04, -1.71, 0.94], ["Ga", 1.04, 1.71, -0.95], ["Ga", -1.73, -0.05, 1.56], ["Ga", -1.73, 0.04, -1.56], ["O", -2.46, 1.34, -0.01], ["O", -2.46, -1.34, 0.0], ["O", -0.67, -1.5, 2.33], ["O", -0.67, 1.49, -2.34], ["O", 1.67, -0.17, 2.32], ["O", 1.67, 0.18, -2.33], ["O", -0.93, 1.59, 2.3], ["O", -0.93, -1.59, -2.31], ["O", 2.69, 1.35, -0.04], ["O", 2.69, -1.36, 0.04], ["O", 0.09, 3.09, -0.03], ["O", 0.09, -3.1, 0.02]]}}}, "notes": {"on all the methods": ["Charges from +6 to −2 were calculated, in a supercell of 80 atoms whose images lie 10.0 Å apart. There, at one mean-value k-point, away from Γ, VASP relaxed 94 defect structures with PBEsol, and then, with r²SCAN, the best at each charge that the defect held. A relaxation stops, often at its first step in the second functional, once it is predicted to gain under 4 meV more in the first or 8 meV in the second (16 after its first step), and that gain is counted. One that runs out of steps may have up to 50 meV left. The size correction (after Kumagai and Oba) uses a static permittivity of 12.3 to 18.1 by axis. Of the structures in PBEsol, 32 began from random distortions, at charges of +5, +2, +1 and 0. Where PBEsol left other forms near the best there, the lowest few were relaxed in r²SCAN too. Last, nine in PBEsol began from the best structure of a nearby charge, which led to a lower state at a charge of +6 and +4. That stage, with its finds carried to nearby charges, lowered the first supercell's own state by 1.54 eV at +6 and 1.41 eV at +4.", "No charge more positive than +6 was calculated, though it may reach one, so a level may be missing, and the formation energy too high.", "An electron that might trap itself beside it wasn't sought.", "Only the nearest neighbours are listed, so longer bonds may be left out.", "Every value leaves out spin–orbit coupling, which in r²SCAN hardly changes the host's gap.", "The host was relaxed with its symmetry kept. On a coarser k-mesh that both codes took, VASP's gap with the supercell's PAW files differs from our DFT code's in HSE06 by −0.019 eV (−0.4%), and in DD-RSH-CAM by −0.041 eV (−0.7%). The conduction-band bottom is set by our DFT code's gap, so depths below it from VASP's cells would change by as much against VASP's own.", "DD-RSH-CAM's share of exact exchange comes from the electronic permittivity in r²SCAN, and wasn't made self-consistent. Fitted to the screening in the random-phase approximation on r²SCAN's bands, its inverse range is 1.53 Å⁻¹.", "The search can still miss a lower structure. In 91 settled defects of a random sample, twelve further random starting structures at each charge that they held lowered the least energy at some Fermi level by over 0.1 eV in 11, in r²SCAN's first supercell. The median of those falls was 0.4 eV (17% of the gap), and the largest 1.9 eV. Counting unstable charges too, 27 of 424 states fell by over 0.1 eV. This record's values include no such further random structures.", "To scale any error here, 0.1 eV is 2.2% of this crystal's gap in HSE06. The tests and other runs of ours that the methods' notes cite mostly used earlier builds of the programs."], "on r²SCAN": ["Aligned by the mean electrostatic potential, HSE06's valence-band top lies 0.80 eV below r²SCAN's, and its conduction-band bottom 0.29 eV above r²SCAN's, whose gap is 3.54 eV with the supercell's settings. Unless it is said below, a deep level stays put while those edges move, so its depth changes by that edge's shift.", "With r²SCAN, VASP also relaxed the states that are stable or nearly so in a larger supercell, of 190 atoms whose images lie 13.3 Å apart, and corrected them likewise. That changed their energies by +0.26 eV at +6, +0.12 eV at +5, −0.04 eV at +4, +0.04 eV at +3, −0.02 eV at +2, −0.08 eV at +1 and −0.13 eV at 0. The results include those changes, while the structures and the relaxation that follows a capture are the first cell's. Any other charge takes the change of the nearest one that was repeated. Counting from the valence-band top, the first cell alone gave (+6/+5) at 0.88 eV; (+5/+4) at 1.55 eV; (+4/0) at 2.10 eV. A still larger cell might move (+6/+5), (+5/+4) and the formation energy by up to as much again, either way.", "The level (+4/0) takes more than one electron at once (negative U), and there the charge +3 lies 1.03 eV higher, +2 lies 0.10 eV higher and +1 lies 0.22 eV higher.", "At a charge of 0, it has 4 Ga at 2.22 to 2.33 Å, where O had 4 Ga at 1.93 to 2.07 Å. At a charge of +4, it has 2 O at 1.78 Å, where O had 4 Ga at 1.93 to 2.07 Å (of which 4 Ga are now 2.53 to 3.13 Å away), and lies 1.3 Å off the site, and 2 Ga atoms have moved 1.4 Å away from the defect's site. At a charge of +5, with one unpaired electron and 51% of the atoms' spin on one Se, it has 2 O at 1.72 Å, where O had 4 Ga at 1.93 to 2.07 Å (of which 4 Ga are now 2.79 to 3.12 Å away), and lies 1.3 Å off the site, and 2 Ga atoms have moved 1.5 to 1.6 Å away from the defect's site.", "At a charge of +2 it or the atoms near it can rearrange, but the best such structure that was found misses being stable by 0.10 eV where it comes nearest: it has 1 O at 1.85 Å, where O had 4 Ga at 1.93 to 2.07 Å (of which 4 Ga are now 2.27 to 2.94 Å away), and lies 0.8 Å off the site, and one Ga atom has moved 0.8 Å away from the defect's site.", "At a charge of +1 the defect can capture an electron from the conduction-band bottom, which frees 2.78 eV. The atoms then move, by 2.4 amu^½ Å in mass-weighted distance, and give 0.99 eV to phonons, so the emission peaks at 1.79 eV. Of that relaxation, 0.36 eV is the correction for the cell's size, mostly for the ions' polarisation beyond it. The motion and its forces are only those within the cell. By the forces that set off that motion, the phonons' mean energy is 57 meV, and so the Huang–Rhys factor is 17. That makes the band 0.56 eV wide at half its height in the cold, and 0.63 eV at 300 K. The two states' parabolas cross 0.80 eV up, which is the classical barrier to capture without light. Any error in HSE06's gap passes into these energies. This capture is at the level (+1/0), 1.86 eV above the valence-band top and 2.78 eV below the conduction-band bottom. That isn't among the levels above, since the state at a charge of +1 misses being stable by 0.22 eV where it comes nearest. In that state, with one unpaired electron and 45% of the atoms' spin on one Se, it has 4 Ga at 2.23 to 2.48 Å and 1 O at 2.62 Å, where O had 4 Ga at 1.93 to 2.07 Å, and lies 0.3 Å off the site. Stiff modes rule the phonons' mean energy, so the Huang–Rhys factor is a lower bound. In our tests of an earlier version of this method in GaN, emission peaks were 0.15 to 0.9 eV too low, or 4 to 26% of its gap.", "At a charge of +6 the correction for the cell's size is 4.9 eV. It takes the charge as a point, and hasn't been tested here at so high a charge, so what rests on that state is less sure than usual.", "With the Fermi level at the valence-band top, the formation energy is −1.12 eV at a charge of +3. By these runs that charge is never stable.", "O₂ is taken as no richer than at 1000 K and 1 bar, and all else is at 0 K. With the Fermi level less than 1.12 eV above the valence-band top its energy is below zero, so it would form until it had pushed the Fermi level back.", "The size correction reaches 4.9 eV in the first supercell, so the energy at a charge of +6, +5 and +4 is less sure. The level (+6/+5) lies inside r²SCAN's own valence band, and would leave the gap if it moved with that edge to HSE06's. HSE06 often makes so wide a gap too narrow, by a few tenths of an eV or, in the widest, by over 2 eV, so levels may lie further from one edge or both than is given, and one just inside the true gap may be missed. The edges' error also passes into the formation energies of charged states, and of those with a shallow or localised carrier.", "The chemical potentials rest on energies at 0 K in r²SCAN, by our DFT code, of the elements, the host and any competing phases, each relaxed within its symmetry and searched for lower magnetic states in small cells. Those phases were picked from lists of known and predicted crystals by earlier calculations and learned potentials' estimates, so one may have been missed. Unmeasured cells that seem to be only the host with a little of the guest weren't counted.", "The formation energy depends only on the difference between the two chemical potentials, and other pairs may give the same."], "on HSE06": ["Our DFT code then relaxed the perfect cell and eight of the defect's structures in HSE06, on the same lattice. The perfect cell's atoms hardly moved. The valence-band top and the gap of 4.64 eV are HSE06's by our DFT code for the crystal's own cell, whose atoms were relaxed likewise, but on a k-mesh and with its symmetry kept. That hardly changed the gap.", "At each structure's end our DFT code searched for a lower electronic state, with the net spin free. The atoms were held in that search, so it can miss a state that is lower only once they have moved. For the states that count it found none more than 0.03 eV lower.", "At a charge of +6 the defect was also relaxed from the structure and spin that it has in DD-RSH-CAM, which gave the state that counts, whose gain on relaxing is from there.", "With r²SCAN, VASP also relaxed the states that are stable or nearly so in a larger supercell, of 190 atoms whose images lie 13.3 Å apart, and corrected them likewise. That changed their energies by +0.26 eV at +6, +0.12 eV at +5, −0.04 eV at +4, +0.04 eV at +3, −0.02 eV at +2, −0.08 eV at +1 and −0.13 eV at 0. HSE06 wasn't run in that cell, and its energies at those charges are given the same changes. A still larger cell might move a level by up to as much again, either way. Any other charge takes the change of the nearest one that was repeated.", "As the Fermi level rises through the gap, the defect's charge goes from +6 to +5, then +4, then 0. (+6/+5) lies 0.99 eV above the valence-band top and 3.65 eV below the conduction-band bottom. (+5/+4) lies 1.36 eV above the valence-band top and 3.28 eV below the conduction-band bottom. (+4/0) lies 2.12 eV above the valence-band top and 2.51 eV below the conduction-band bottom. It takes more than one electron at once (negative U), and there the charge +3 lies 1.17 eV higher, +2 lies 0.05 eV higher and +1 lies 0.39 eV higher. No negative state was found to be stable in the gap.", "Counting from the valence-band top, the study from r²SCAN's energies, in the same gap, has (+6/+5) at 0.74 eV; (+5/+4) at 1.39 eV; (+4/0) at 2.08 eV.", "At a charge of 0, it has 4 Ga at 2.23 to 2.32 Å, where O had 4 Ga at 1.93 to 2.07 Å.", "At a charge of +2 it can rearrange, but the best such structure that was found misses being stable by 0.05 eV where it comes nearest: it has 1 O at 1.82 Å, where O had 4 Ga at 1.93 to 2.07 Å (of which 4 Ga are now 2.26 to 2.98 Å away), and lies 0.8 Å off the site, and one Ga atom has moved 0.8 Å away from the defect's site.", "The defect's own relaxation in HSE06 gained 0.08 eV at +6, 0.05 eV at +5, 0.12 eV at +4, 0.06 eV at +3, 0.04 eV at +2, 0.04 eV at +1 and 0.02 eV at 0.", "The following capture's numbers are only for information, and aren't settled, since one of its two states isn't counted as stable. At a charge of +1 the defect can capture an electron from the conduction-band bottom, which frees 2.91 eV. Of that relaxation, 0.37 eV is the correction for the cell's size, mostly for the ions' polarisation beyond it. The motion and its forces are only those within the cell. By the forces that set off that motion, the phonons' mean energy is 56 meV, and so the Huang–Rhys factor is 21. That makes the band 0.60 eV wide at half its height in the cold, and 0.67 eV at 300 K. The two states' parabolas cross 0.66 eV up, which is the classical barrier to capture without light. Any error in HSE06's gap passes into these energies. That isn't among the levels above, since the state at a charge of +1 misses being stable by 0.39 eV where it comes nearest. In that state, with one unpaired electron and 51% of the atoms' spin on one Se, it has 4 Ga at 2.23 to 2.53 Å and 1 O at 2.58 Å, where O had 4 Ga at 1.93 to 2.07 Å, and lies 0.3 Å off the site.", "At a charge of +6 the correction for the cell's size is 3.4 eV. It takes the charge as a point, and hasn't been tested here at so high a charge, so what rests on that state is less sure than usual.", "HSE06 often makes so wide a gap too narrow, by a few tenths of an eV or, in the widest, by over 2 eV, so levels may lie further from one edge or both than is given, and one just inside the true gap may be missed."], "on DD-RSH-CAM": ["Our DFT code then relaxed the perfect cell and eight of the defect's structures in DD-RSH-CAM, on the same lattice. The perfect cell's atoms moved by up to 0.01 Å, which gained 0.00 eV, and the defect's structures were given the same moves beforehand. The valence-band top and the gap of 5.89 eV are DD-RSH-CAM's by our DFT code for the crystal's own cell, whose atoms were relaxed likewise, but on a k-mesh and with its symmetry kept. That hardly changed the gap. DD-RSH-CAM's share of exact exchange falls from 100% at short range to 25% at long range, which is the inverse of the crystal's electronic permittivity, and is half way between at 0.3 Å.", "At each structure's end our DFT code searched for a lower electronic state, with the net spin free. The atoms were held in that search, so it can miss a state that is lower only once they have moved. For the states that count it found none more than 0.03 eV lower.", "At a charge of +6 the defect was also relaxed from the structure and spin that it has in HSE06, which gave no clearly lower state that it holds tightly.", "With r²SCAN, VASP also relaxed the states that are stable or nearly so in a larger supercell, of 190 atoms whose images lie 13.3 Å apart, and corrected them likewise. That changed their energies by +0.26 eV at +6, +0.12 eV at +5, −0.04 eV at +4, +0.04 eV at +3, −0.02 eV at +2, −0.08 eV at +1 and −0.13 eV at 0. DD-RSH-CAM wasn't run in that cell, and its energies at those charges are given the same changes. A still larger cell might move a level by up to as much again, either way. Any other charge takes the change of the nearest one that was repeated.", "As the Fermi level rises through the gap, the defect's charge goes from +6 to +5, then +4, then 0. (+6/+5) lies 1.90 eV above the valence-band top and 4.00 eV below the conduction-band bottom. (+5/+4) lies 2.19 eV above the valence-band top and 3.70 eV below the conduction-band bottom. (+4/0) lies 3.03 eV above the valence-band top and 2.86 eV below the conduction-band bottom. It takes more than one electron at once (negative U), and there the charge +3 lies 1.27 eV higher, +2 lies 0.09 eV higher and +1 lies 0.47 eV higher. No negative state was found to be stable in the gap.", "Counting from the valence-band top, the study from r²SCAN's energies, in HSE06's gap of 4.6 eV, has (+6/+5) at 0.74 eV; (+5/+4) at 1.39 eV; (+4/0) at 2.08 eV. That puts (+6/+5) 3.90 eV, (+5/+4) 3.25 eV and (+4/0) 2.56 eV below HSE06's conduction-band bottom.", "At a charge of 0, it has 4 Ga at 2.23 to 2.33 Å, where O had 4 Ga at 1.93 to 2.07 Å.", "At a charge of +2 it can rearrange, but the best such structure that was found misses being stable by 0.09 eV where it comes nearest: it has 1 O at 1.81 Å, where O had 4 Ga at 1.93 to 2.07 Å (of which 4 Ga are now 2.26 to 2.99 Å away), and lies 0.8 Å off the site, and one Ga atom has moved 0.8 Å away from the defect's site.", "The defect's own relaxation in DD-RSH-CAM gained 0.59 eV at +6, 0.16 eV at +5, 0.24 eV at +4, 0.13 eV at +3, 0.09 eV at +2, 0.12 eV at +1 and 0.04 eV at 0.", "The following capture's numbers are only for information, and aren't settled, since one of its two states isn't counted as stable. At a charge of +1 the defect can capture an electron from the conduction-band bottom, which frees 3.33 eV. The atoms then move, by 4.1 amu^½ Å in mass-weighted distance, and give 1.41 eV to phonons, so the emission peaks at 1.92 eV. Of that relaxation, 0.37 eV is the correction for the cell's size, mostly for the ions' polarisation beyond it. The motion and its forces are only those within the cell. By the forces that set off that motion, the phonons' mean energy is 53 meV, and so the Huang–Rhys factor is 27. That makes the band 0.64 eV wide at half its height in the cold, and 0.73 eV at 300 K. The two states' parabolas cross 0.65 eV up, which is the classical barrier to capture without light. Any error in DD-RSH-CAM's gap passes into these energies. This capture is at the level (+1/0), 2.56 eV above the valence-band top and 3.33 eV below the conduction-band bottom. That isn't among the levels above, since the state at a charge of +1 misses being stable by 0.47 eV where it comes nearest. In that state, with one unpaired electron and 73% of the atoms' spin on one Se and one O, it has 4 Ga at 2.25 to 2.58 Å and 1 O at 2.49 Å, where O had 4 Ga at 1.93 to 2.07 Å, and lies 0.4 Å off the site.", "At a charge of +6 the correction for the cell's size is 3.5 eV. It takes the charge as a point, and hasn't been tested here at so high a charge, so what rests on that state is less sure than usual.", "In our tests on oxides of Zn, Cd or main-group metals, DD-RSH-CAM's gap was usually wider than the measured one, in nine of them by 0.7 eV on average. So this gap may be too wide, and levels may lie nearer one edge or both than is given."]}, "run_times": ["HSE06 single point, with a search for lower states, in our DFT code, 2 runs (80 atoms): 212 to 227 s each on 8 vCPUs (AMD EPYC, Intel Xeon).", "HSE06 relaxation, with a search for lower states, in our DFT code, 9 runs (80 atoms): 111 to 925 s each on 8 vCPUs (AMD EPYC, Intel Xeon).", "HSE06 band edges of the host in our DFT code (10 atoms): 11 s on 16 vCPUs (AMD EPYC).", "HSE06 relaxation of the host's own cell in our DFT code (10 atoms): 19 s on 8 vCPUs (AMD EPYC).", "DD-RSH-CAM single point, with a search for lower states, in our DFT code, 2 runs (80 atoms): 341 to 633 s each on 8 vCPUs (AMD EPYC, Intel Xeon).", "DD-RSH-CAM relaxation, with a search for lower states, in our DFT code, 10 runs (80 atoms): 235 to 4,608 s each on 8 vCPUs (AMD EPYC, Intel Xeon).", "DD-RSH-CAM band edges of the host in our DFT code (10 atoms): 16 s on 16 vCPUs (AMD EPYC).", "DD-RSH-CAM relaxation of the host's own cell in our DFT code (10 atoms): 51 s on 8 vCPUs (AMD EPYC).", "DD-RSH-CAM band edges of the host in our DFT code (10 atoms): 34 s on 8 vCPUs (AMD EPYC).", "HSE06 single point of a reference in our DFT code, 2 runs (2 to 3 atoms): 10 to 26 s each on 8 vCPUs (AMD EPYC).", "r²SCAN single point, with a search for lower states, in our DFT code, 5 runs (80 atoms): 33 to 141 s each on 8 vCPUs (AMD EPYC, Intel Xeon).", "r²SCAN single point of a reference in our DFT code, 2 runs (2 to 3 atoms): 4 to 9 s each on 8 vCPUs (AMD EPYC).", "G₀W₀ of the host in our DFT code (10 atoms): 5 s on 16 vCPUs (AMD EPYC).", "G₀W₀ of a doped supercell in our DFT code, 4 runs (80 atoms): 57 to 123 s each on 16 vCPUs (AMD EPYC, Intel Xeon)."]}